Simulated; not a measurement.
{"formula": "SrVO3", "space_group": "I4/mcm", "property": "a calculation that gave no result", "of": {"calculation": "the phonons' Boltzmann equation", "settings": {"functional": "r2SCAN+U", "temperature": 300, "grain": 100}}, "method": {"name": "the phonons' Boltzmann equation, for the crystal as relaxed in r²SCAN+U (U = 1 eV on V)", "program": "dft"}, "notes": ["The remaining notes are on the crystal's structure and ground state.", "r²SCAN+U can choose the wrong magnetic order, or give one to a crystal that really has none.", "A U can give moments to a compound with one d electron that really has none, as it does the metal SrVO₃, and VO₂, whose ions really pair.", "With a U, an order of the d orbitals can distort a crystal far more than it really does."], "structure": {"cell": {"a": 5.403, "c": 7.871}, "sites": [["Sr", "4a", 0, 0, 0.25], ["V", "4d", 0, 0.5, 0], ["O", "4b", 0, 0.5, 0.25], ["O", "8h", 0.2416, 0.7416, 0]], "relaxed_in": "r²SCAN+U (U = 1 eV on V)", "starting_structure": "a calculated one from the Open Quantum Materials Database"}, "ground_state": {"method": "r²SCAN+U", "program": "dft", "energy_above_hull_meV_per_atom": 0, "magnetic_order": "antiferromagnetic"}, "notes_on_the_results": {"notes": ["The conductivity isn't settled, since in 1 of the first 2 pairs of displaced supercells the electrons settled with other magnetic moments than the crystal's at rest. The supercells have other k-points and another smearing than the ground state, which can change a metal's moments too.", "The remaining notes are on the crystal's structure and ground state.", "The crystal's relaxation began in space group C2/m with 10 atoms in the primitive cell, and ended within 0.03 Å of the higher symmetry of space group I4/mcm."]}, "run_times": {"this_calculation": ["Drawing of randomly displaced supercells: 2 s on 4 vCPUs (AMD EPYC).", "r²SCAN+U single point, 4 runs (spin-polarised): from 98 s (60 atoms, 36 k-points) to 3.4 min (100 atoms, 18 k-points) on 16 vCPUs (AMD EPYC), summing to 10 min.", "Together these used 2.8 vCPU-hours."]}}